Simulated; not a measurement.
{"series": "Ions by the loss of H from GaHₙ, in the gas", "what_changes": "the number of H ligands, n", "about": "These values are gathered from the members' own records, and the series may have further members that aren't given here. A pair of members is compared in the methods that have both. The methods disagree on it if two put it in opposite orders, each by more than any stated margin, and it's otherwise too close to tell if one is within that margin. Signs are counted likewise. A percentage is null where the mean size is within the margin. Agreement between methods doesn't show that they're right.", "quantities": [{"quantity": "the threshold at 0 K of dissociative attachment, with the electron on what is lost, in eV", "methods_and_checks": ["A threshold is the least energy that an electron has to bring for the parts at rest, with no barrier or resonance calculated, and a negative one means that the step gives out energy. Single points in PySCF, in a triple-zeta basis with diffuse functions (quadruple zeta for CCSD(T)), on ωB97X-D3(BJ) structures, with a shared spin–orbit shift and, unless the value is vertical, zero-point energy. A member may never have been made. Each ion has the lowest form that any start reached. Other isomers weren't searched for, and may lie lower. Thresholds of attachment aren't checked against measurements."], "members": [{"member": "e⁻ + GaH → Ga + H⁻", "ωB97M-V": 2.03, "PBE0-D3(BJ)": 2.1, "r²SCAN-D4": 2.06, "B2GP-PLYP-D3(BJ)": 2.21, "CCSD(T)": 2.08}, {"member": "e⁻ + GaH2 → GaH + H⁻", "ωB97M-V": 0.86, "PBE0-D3(BJ)": 1.09, "r²SCAN-D4": 1.17, "B2GP-PLYP-D3(BJ)": 1.12, "CCSD(T)": 0.91}, {"member": "e⁻ + GaH3 → GaH2 + H⁻", "ωB97M-V": 2.64, "PBE0-D3(BJ)": 2.69, "r²SCAN-D4": 2.63, "B2GP-PLYP-D3(BJ)": 2.85, "CCSD(T)": 2.72}], "agreement": {"margin": 0.05, "all methods": {"on_each_member's_sign": {"agree": 3, "disagree": 0}, "on_each_pair's_order": {"agree": 3, "disagree": 0}}, "PBE0-D3(BJ) against ωB97M-V": {"on_each_member's_sign": {"agree": 3, "disagree": 0}, "on_each_pair's_order": {"agree": 3, "disagree": 0}, "mean_difference": 0.117, "mean_absolute_difference_as_percent_of_the_mean_size": 6.3, "mean_absolute_difference_in_changes_between_members_as_percent_of_their_mean_size": 10.1}, "r²SCAN-D4 against ωB97M-V": {"on_each_member's_sign": {"agree": 3, "disagree": 0}, "on_each_pair's_order": {"agree": 3, "disagree": 0}, "mean_difference": 0.11, "mean_absolute_difference_as_percent_of_the_mean_size": 6.3, "mean_absolute_difference_in_changes_between_members_as_percent_of_their_mean_size": 18.0}, "B2GP-PLYP-D3(BJ) against ωB97M-V": {"on_each_member's_sign": {"agree": 3, "disagree": 0}, "on_each_pair's_order": {"agree": 3, "disagree": 0}, "mean_difference": 0.217, "mean_absolute_difference_as_percent_of_the_mean_size": 11.8, "mean_absolute_difference_in_changes_between_members_as_percent_of_their_mean_size": 4.5}, "CCSD(T) against ωB97M-V": {"on_each_member's_sign": {"agree": 3, "disagree": 0}, "on_each_pair's_order": {"agree": 3, "disagree": 0}, "mean_difference": 0.06, "mean_absolute_difference_as_percent_of_the_mean_size": 3.3, "mean_absolute_difference_in_changes_between_members_as_percent_of_their_mean_size": 1.7}}}, {"quantity": "the threshold at 0 K of dissociative ionisation, in eV", "methods_and_checks": ["A threshold is the least energy that an electron has to bring for the parts at rest, with no barrier or resonance calculated, and a negative one means that the step gives out energy. Single points in PySCF, in a triple-zeta basis with diffuse functions (quadruple zeta for CCSD(T)), on ωB97X-D3(BJ) structures, with a shared spin–orbit shift and, unless the value is vertical, zero-point energy. A member may never have been made. Each ion has the lowest form that any start reached. Other isomers weren't searched for, and may lie lower. The check that follows covers only the members that are marked as within it. On 16 measured thresholds of dissociative ionisation (of halomethanes, three hydrides and three carbonyls), ωB97M-V is off by a mean of 0.25 eV (2.1%), which passes the limit of 3% that was set beforehand, as do its trends."], "members": [{"member": "e⁻ + GaH → Ga⁺ + H + 2 e⁻", "ωB97M-V": 8.71, "PBE0-D3(BJ)": 8.72, "r²SCAN-D4": 8.9, "B2GP-PLYP-D3(BJ)": 8.66, "CCSD(T)": 8.78}, {"member": "e⁻ + GaH2 → GaH⁺ + H + 2 e⁻", "ωB97M-V": 10.07, "PBE0-D3(BJ)": 10.03, "r²SCAN-D4": 10.19, "B2GP-PLYP-D3(BJ)": 9.99, "CCSD(T)": 10.13}, {"member": "e⁻ + GaH3 → GaH2⁺ + H + 2 e⁻", "ωB97M-V": 10.36, "PBE0-D3(BJ)": 10.32, "r²SCAN-D4": 10.47, "B2GP-PLYP-D3(BJ)": 10.31, "CCSD(T)": 10.44}], "agreement": {"margin": 0.05, "all methods": {"on_each_member's_sign": {"agree": 3, "disagree": 0}, "on_each_pair's_order": {"agree": 3, "disagree": 0}}, "PBE0-D3(BJ) against ωB97M-V": {"on_each_member's_sign": {"agree": 3, "disagree": 0}, "on_each_pair's_order": {"agree": 3, "disagree": 0}, "mean_difference": -0.0233, "mean_absolute_difference_as_percent_of_the_mean_size": 0.3, "mean_absolute_difference_in_changes_between_members_as_percent_of_their_mean_size": 3.0}, "r²SCAN-D4 against ωB97M-V": {"on_each_member's_sign": {"agree": 3, "disagree": 0}, "on_each_pair's_order": {"agree": 3, "disagree": 0}, "mean_difference": 0.14, "mean_absolute_difference_as_percent_of_the_mean_size": 1.4, "mean_absolute_difference_in_changes_between_members_as_percent_of_their_mean_size": 4.8}, "B2GP-PLYP-D3(BJ) against ωB97M-V": {"on_each_member's_sign": {"agree": 3, "disagree": 0}, "on_each_pair's_order": {"agree": 3, "disagree": 0}, "mean_difference": -0.06, "mean_absolute_difference_as_percent_of_the_mean_size": 0.6, "mean_absolute_difference_in_changes_between_members_as_percent_of_their_mean_size": 1.8}, "CCSD(T) against ωB97M-V": {"on_each_member's_sign": {"agree": 3, "disagree": 0}, "on_each_pair's_order": {"agree": 3, "disagree": 0}, "mean_difference": 0.07, "mean_absolute_difference_as_percent_of_the_mean_size": 0.7, "mean_absolute_difference_in_changes_between_members_as_percent_of_their_mean_size": 1.2}}}, {"quantity": "the threshold at 0 K of dissociative attachment, with the electron on what remains, in eV", "methods_and_checks": ["A threshold is the least energy that an electron has to bring for the parts at rest, with no barrier or resonance calculated, and a negative one means that the step gives out energy. Single points in PySCF, in a triple-zeta basis with diffuse functions (quadruple zeta for CCSD(T)), on ωB97X-D3(BJ) structures, with a shared spin–orbit shift and, unless the value is vertical, zero-point energy. A member may never have been made. Each ion has the lowest form that any start reached. Other isomers weren't searched for, and may lie lower. Thresholds of attachment aren't checked against measurements."], "members": [{"member": "e⁻ + GaH → Ga⁻ + H", "note": "One determinant may give only part of the spin–orbit lowering of the free Ga⁻, so thresholds that produce it may be too high.", "ωB97M-V": 2.62, "PBE0-D3(BJ)": 2.35, "r²SCAN-D4": 2.32, "B2GP-PLYP-D3(BJ)": 2.54, "CCSD(T)": 2.55}, {"member": "e⁻ + GaH2 → GaH⁻ + H", "ωB97M-V": 1.57, "PBE0-D3(BJ)": 1.47, "r²SCAN-D4": 1.54, "B2GP-PLYP-D3(BJ)": 1.57, "CCSD(T)": 1.52}, {"member": "e⁻ + GaH3 → GaH2⁻ + H", "ωB97M-V": 2.22, "PBE0-D3(BJ)": 2.16, "r²SCAN-D4": 2.21, "B2GP-PLYP-D3(BJ)": 2.28, "CCSD(T)": 2.25}], "agreement": {"margin": 0.05, "all methods": {"on_each_member's_sign": {"agree": 3, "disagree": 0}, "on_each_pair's_order": {"agree": 3, "disagree": 0}}, "PBE0-D3(BJ) against ωB97M-V": {"on_each_member's_sign": {"agree": 3, "disagree": 0}, "on_each_pair's_order": {"agree": 3, "disagree": 0}, "mean_difference": -0.143, "mean_absolute_difference_as_percent_of_the_mean_size": 6.7, "mean_absolute_difference_in_changes_between_members_as_percent_of_their_mean_size": 20.0}, "r²SCAN-D4 against ωB97M-V": {"on_each_member's_sign": {"agree": 3, "disagree": 0}, "on_each_pair's_order": {"agree": 3, "disagree": 0}, "mean_difference": -0.113, "mean_absolute_difference_as_percent_of_the_mean_size": 5.3, "mean_absolute_difference_in_changes_between_members_as_percent_of_their_mean_size": 27.6}, "B2GP-PLYP-D3(BJ) against ωB97M-V": {"on_each_member's_sign": {"agree": 3, "disagree": 0}, "on_each_pair's_order": {"agree": 3, "disagree": 0}, "mean_difference": -0.00667, "mean_absolute_difference_as_percent_of_the_mean_size": 2.2, "mean_absolute_difference_in_changes_between_members_as_percent_of_their_mean_size": 13.3}, "CCSD(T) against ωB97M-V": {"on_each_member's_sign": {"agree": 3, "disagree": 0}, "on_each_pair's_order": {"agree": 3, "disagree": 0}, "mean_difference": -0.03, "mean_absolute_difference_as_percent_of_the_mean_size": 2.3, "mean_absolute_difference_in_changes_between_members_as_percent_of_their_mean_size": 9.5}}}]}